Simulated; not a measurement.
{"formula": "Ba2TiS4", "space_group": "P2_1/m", "property": "electric field gradients and quadrupole couplings", "method": {"name": "r²SCAN+rVV10", "program": "dft", "known_error": "In our tests on 74 crystals, 83 quadrupole couplings of various elements lay typically 10% from the measured ones, and within 25% four times in five, though small ones can be far off."}, "notes": ["The gradients are for atoms at rest. Vzz is the tensor's principal value of largest size. A coupling is the size of eQVzz/h, for the isotope's tabulated quadrupole moment Q (Stone, IAEA, INDC(NDS)-0833, 2021). A site's number counts its element's sites in the structure's order.", "The remaining notes are on the crystal's structure and ground state.", "The gap in r²SCAN+rVV10 is typically 20 to 30% too narrow, by our tests."], "structure": {"cell": {"a": 6.809, "b": 6.763, "c": 8.972, "beta": 109.54}, "sites": [["Ba", "2e", 0.2054, 0.25, 0.0388], ["Ba", "2e", 0.299, 0.25, 0.5794], ["Ti", "2e", 0.791, 0.25, 0.2116], ["S", "2e", 0.5777, 0.25, 0.3582], ["S", "2e", 0.63, 0.25, 0.9462], ["S", "4f", -0.0097, 0.0059, 0.7241]], "relaxed_in": "r²SCAN+rVV10", "starting_structure": "a calculated one from the Alexandria database"}, "values": {"sites": {"Ba1": {"Vzz_1e21_V_per_m2": -8.32, "asymmetry": 0.44, "isotope": "137Ba", "quadrupole_coupling_size_MHz": 47.5, "highest_NQR_line_MHz": 24.5}, "Ba2": {"Vzz_1e21_V_per_m2": -3.27, "asymmetry": 0.56, "isotope": "137Ba", "quadrupole_coupling_size_MHz": 18.7, "highest_NQR_line_MHz": 9.81}, "Ti": {"Vzz_1e21_V_per_m2": 1.26, "asymmetry": 0.45, "Vzz_axis": "along b", "isotope": "49Ti", "quadrupole_coupling_size_MHz": 7.51, "highest_NQR_line_MHz": 1.58}, "S1": {"Vzz_1e21_V_per_m2": 1.55, "asymmetry": 0.06, "isotope": "33S", "quadrupole_coupling_size_MHz": 2.59, "highest_NQR_line_MHz": 1.3}, "S2": {"Vzz_1e21_V_per_m2": -1.44, "asymmetry": 0.52, "isotope": "33S", "quadrupole_coupling_size_MHz": 2.42, "highest_NQR_line_MHz": 1.26}, "S3": {"Vzz_1e21_V_per_m2": -1.87, "asymmetry": 0.52, "isotope": "33S", "quadrupole_coupling_size_MHz": 3.14, "highest_NQR_line_MHz": 1.64}}}, "ground_state": {"method": "r²SCAN+rVV10", "program": "dft", "energy_above_hull_meV_per_atom": 0, "magnetic_order": "none"}, "run_times": {"this_property": ["r²SCAN+rVV10 single point with electric field gradients (14 atoms, 96 k-points): 16 s on 16 vCPUs (AMD EPYC)."]}}